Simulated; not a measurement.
{"formula": "La4In5S13", "space_group": "Pbam", "property": "electric field gradients and quadrupole couplings", "method": {"name": "r²SCAN", "program": "dft", "known_error": "In our tests on 74 crystals, 83 quadrupole couplings of various elements lay typically 10% from the measured ones, and within 25% four times in five, though small ones can be far off."}, "notes": ["The gradients are for atoms at rest. Vzz is the tensor's principal value of largest size. A coupling is the size of eQVzz/h, for the isotope's tabulated quadrupole moment Q (Stone, IAEA, INDC(NDS)-0833, 2021). A site's number counts its element's sites in the structure's order.", "Spin–orbit coupling is left out, which can move the gradients at and beside In. In our tests it moved some heavy elements' by next to nothing, and Bi's in Bi₂Se₃ by over half."], "caution": "Some of these results are doubtful; see the notes after them.", "values": {"sites": {"La1": {"Vzz_1e21_V_per_m2": 9.56, "asymmetry": 0.83, "isotope": "139La", "quadrupole_coupling_size_MHz": 47.6, "highest_NQR_line_MHz": 9.46}, "La2": {"Vzz_1e21_V_per_m2": 8.25, "asymmetry": 0.81, "isotope": "139La", "quadrupole_coupling_size_MHz": 41.1, "highest_NQR_line_MHz": 8.18}, "In1": {"Vzz_1e21_V_per_m2": -19.3, "asymmetry": 0.04, "Vzz_axis": "towards a neighbouring S", "isotope": "115In", "quadrupole_coupling_size_MHz": 360, "highest_NQR_line_MHz": 60.0}, "In2": {"Vzz_1e21_V_per_m2": 3.2, "asymmetry": 0.59, "Vzz_axis": "towards a neighbouring S", "isotope": "115In", "quadrupole_coupling_size_MHz": 59.8, "highest_NQR_line_MHz": 9.68}, "In3": {"Vzz_1e21_V_per_m2": -2.75, "asymmetry": 0.67, "Vzz_axis": "along b (towards a neighbouring S)", "isotope": "115In", "quadrupole_coupling_size_MHz": 51.3, "highest_NQR_line_MHz": 8.24}, "S1": {"Vzz_1e21_V_per_m2": -10.4, "asymmetry": 0.46, "isotope": "33S", "quadrupole_coupling_size_MHz": 17.5, "highest_NQR_line_MHz": 9.04}, "S2": {"Vzz_1e21_V_per_m2": -9.44, "asymmetry": 0.34, "isotope": "33S", "quadrupole_coupling_size_MHz": 15.8, "highest_NQR_line_MHz": 8.07}, "S3": {"Vzz_1e21_V_per_m2": 8.86, "asymmetry": 0.93, "isotope": "33S", "quadrupole_coupling_size_MHz": 14.9, "highest_NQR_line_MHz": 8.43}, "S4": {"Vzz_1e21_V_per_m2": 5.93, "asymmetry": 0.87, "isotope": "33S", "quadrupole_coupling_size_MHz": 9.96, "highest_NQR_line_MHz": 5.57}, "S5": {"Vzz_1e21_V_per_m2": -2.18, "asymmetry": 0.19, "isotope": "33S", "quadrupole_coupling_size_MHz": 3.66, "highest_NQR_line_MHz": 1.84}, "S6": {"Vzz_1e21_V_per_m2": 2.06, "asymmetry": 0.05, "isotope": "33S", "quadrupole_coupling_size_MHz": 3.46, "highest_NQR_line_MHz": 1.73}, "S7": {"Vzz_1e21_V_per_m2": 7.37, "asymmetry": 0.87, "isotope": "33S", "quadrupole_coupling_size_MHz": 12.4, "highest_NQR_line_MHz": 6.92}}}, "structure": {"cell": {"a": 11.929, "b": 21.782, "c": 4.026}, "sites": [["La", "4g", 0.0226, 0.3318, 0], ["La", "4g", 0.1676, 0.1549, 0], ["In", "2a", 0, 0, 0], ["In", "4h", 0.1489, 0.8294, 0.5], ["In", "4h", 0.1547, 0.5069, 0.5], ["S", "2c", 0, 0.5, 0], ["S", "4g", 0.1746, 0.764, 0], ["S", "4g", 0.2034, 0.0193, 0], ["S", "4h", -0.0006, 0.0886, 0.5], ["S", "4h", 0.0738, 0.237, 0.5], ["S", "4h", 0.1518, 0.6317, 0.5], ["S", "4h", 0.1675, 0.3875, 0.5]], "relaxed_in": "r²SCAN", "starting_structure": "a calculated one from the Materials Project"}, "ground_state": {"method": "r²SCAN", "program": "dft", "energy_above_hull_meV_per_atom": 23, "magnetic_order": "none"}, "notes_on_the_results": {"notes": ["By Löwdin's projections, In1's p orbital along the axis of Vzz holds 0.56 electrons, and the two across it 0.48 each on average; In2's p orbital along the axis of Vzz holds 0.52 electrons, and the two across it 0.51 each on average; In3's p orbital along the axis of Vzz holds 0.52 electrons, and the two across it 0.49 each on average. These counts move charge from anions to cations, so they compare only between sites with like neighbours, and to about 0.03 electron. In our tests an imbalance of under 0.2 electron followed the gradient poorly.", "At La1, La2, S1, S2, S3, S4, S5, S6 and S7, a coarser mesh of k-points may change the gradient by up to a quarter, or by 0.04 × 10²¹ V/m² where it is small.", "Where the asymmetry is near 1, Vzz's sign and axis say little.", "The remaining notes are on the crystal's structure and ground state.", "The ground state's Fermi level lies about 0.9 eV above a gap of about 0.8 eV, with 2 electrons between them for every 44 atoms."]}, "run_times": {"this_property": ["r²SCAN single point with electric field gradients, 2 runs (44 atoms): 27 s (60 k-points) and 46 s (108 k-points) on 16 vCPUs (AMD EPYC).", "r²SCAN single point (44 atoms, 96 k-points): 87 s on 16 vCPUs (AMD EPYC).", "Together these used 43 vCPU-minutes."]}}